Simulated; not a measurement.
{"formula": "La5AuGe2", "space_group": "I4/mcm", "property": "Mössbauer parameters", "of": {"nucleus": "197Au"}, "method": {"name": "r²SCAN", "program": "dft", "known_error": "Those of linear gold(I) were 11 to 38% too small, and those of square-planar gold(III) up to 1.9 mm/s off, most of all where the measured one is near zero. These runs use the DFT code's usual PAW data, as the ground state did."}, "notes": ["The hyperfine field rests on the calculated magnetic order, leaves out its orbital and dipolar parts, which can be as large, and isn't given as a value. It has hardly been tested at this nucleus, and may be several times off.", "Spin–orbit coupling is left out, which can move the gradients at and beside Au. In our tests it moved some heavy elements' by next to nothing, and Bi's in Bi₂Se₃ by over half.", "The gradients are those of the magnetic state, whose order, uneven filling of the orbitals or slight distortion can give a site a gradient or an asymmetry that the structure's symmetry forbids.", "The line was fitted to shifts from −1.47 to +2.45 mm/s, so one outside that range may be further off."], "caution": "The crystal's structure or ground state is in some doubt; see the notes after the results.", "structure": {"cell": {"a": 8.581, "c": 12.42}, "sites": [["La", "4c", 0, 0, 0], ["La", "16l", 0.1618, 0.6618, 0.1519], ["Au", "4a", 0, 0, 0.25], ["Ge", "8h", 0.3574, 0.8574, 0]], "relaxed_in": "r²SCAN", "starting_structure": "a calculated one from the Alexandria database"}, "values": {"sites": {"Au": {"isomer_shift_mm_per_s": null, "quadrupole_splitting_mm_per_s": 3.57, "Vzz_1e21_V_per_m2": 33.7, "asymmetry": 0, "Vzz_axis": "along c (towards a neighbouring La)", "contact_hyperfine_field_T": null}}}, "ground_state": {"method": "r²SCAN", "program": "dft", "energy_above_hull_meV_per_atom": 63, "magnetic_order": "ferromagnetic", "kind_of_order_is_decided_in_this_method": false}, "notes_on_the_results": {"notes": ["The parameters are for atoms at rest. Velocities are for the γ ray of 77.3 keV. The splitting has the sign of eQVzz, for the ground level's tabulated quadrupole moment Q of +547 mb (Stone, IAEA, INDC(NDS)-0833, 2021).", "At Au the isomer shift comes out as +6.20 mm/s.", "At Au the calculation gives a contact hyperfine field of −2.5 T, counted as positive along the crystal's net spin moment.", "By Löwdin's projections in the DFT code, Au's d orbitals hold 9.55 electrons, and dxy + dx²−y² − (dxz + dyz)/2 − dz² is +0.03, with z along the axis of Vzz. These counts move charge from anions to cations, so they compare only between sites with like neighbours, and to about 0.03 electron. A positive imbalance makes Vzz more positive, but uneven p orbitals, which aren't counted, often outweigh it.", "The isomer shift is against a source in Pt, from the density at the nucleus by a straight line that is fitted to the measured shifts of 12 sites. It misses those by nearly a fifth of their range, so the shift isn't given as a value.", "The remaining notes are on the crystal's structure and ground state.", "The crystal's relaxation moved far from the starting structure.", "DFT often gives a metal weak moments that the real one lacks, so this one's may not be real."]}, "run_times": {"this_property": ["r²SCAN single point with electric field gradients (16 atoms, 432 k-points, spin-polarised): 86 s on 16 vCPUs (Intel Xeon).", "r²SCAN single point with electric field gradients on a coarser k-mesh as a check (16 atoms, 200 k-points, spin-polarised): 2.8 min on 4 vCPUs (Intel Xeon).", "r²SCAN single point (16 atoms, 200 k-points, spin-polarised): 93 s on 16 vCPUs (Intel Xeon).", "Together these used 59 vCPU-minutes."]}}